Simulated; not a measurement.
{"subject": "Segregation of Cu in place of Sc to the Σ5 (310)[001] symmetric tilt boundary of Al3Sc (L12)", "series": ["Guests in place of Sc at the Σ5 (310)[001] symmetric tilt boundary of Al3Sc (L12), in which the guest changes", "Cu in place of Sc at the grain boundaries of Al3Sc (L12), in which the boundary changes"], "method": "Plane-wave PAW r²SCAN, at a cutoff of 450 eV, with no spin–orbit coupling, zero-point energy or entropy. The periodic cell has 176 sites and one guest for every 1.06 nm² of the boundary, 8.2 Å from its images. Its size is fixed, and its second boundary, whose atoms are held, is 14.6 Å away. The learned potential PET-MAD proposed forms at the boundary from 42 starts. r²SCAN relaxed 6 of those forms, mostly the likeliest to be lowest. The perfect crystal, in a cell of 108 sites, was searched likewise. Throughout, the perfect crystal included, the guest replaces one Sc atom. It may prefer another sort of site, which isn't compared here. A guest beside a vacancy wasn't tried, and a large one may lie lower there. Relaxations ran to 0.015 eV/Å, looser than the program's default, on 4 k-points with a Gaussian smearing of 0.25 eV. Each energy is a single point on 19 k-points, at a smearing of 0.15 eV, with a search for lower electronic states, extrapolated to no smearing. In those the program solves a few k-points and interpolates to the rest, which isn't its default, and the search's trials take a coarser mesh. The other cells' meshes are about as dense. The other methods are such single points on r²SCAN's lowest structures, scaled to their own volume of Al3Sc: PBEsol (360 eV, lengths × 0.9961) and RPBE (360 eV, lengths × 1.0128). Neighbours are an element's atoms up to 1.25 times as far as its nearest. A Bader charge is left out where the program warned that the basins are ill-defined. A segregation energy is a form's energy less that of the guest's lowest form in the perfect crystal, so a negative one means that the boundary binds it. Whether the guest would dissolve or precipitate isn't tested.", "known_errors": "In our tests on 6 cases in conducting compounds, twice the area moved the lowest segregation energy by 0.03 eV on average (3% of the mean size, and at most 0.05 eV), and the change in the work of separation by 0.02 eV on average (2% of the mean size, and at most 0.03 eV). Harder searches on other potentials found a form over 0.05 eV lower, in the bulk or at the boundary, in 1 of 20 random cases, and on the faces in 1 of 20. The wider cells were of NiAl, RuAl and TiN, the searches were in those, ZrN and TaN, and neither had a silicide or an antisite.", "lab_check": "Too few measurements could be compared to pass or fail our segregation energies in conducting compounds. Against the only one, a loosely measured free energy in NiAl, r²SCAN bound the guest too strongly, by 438% of the measured size.", "clean_boundary": {"method": "r²SCAN", "crystal": "L12", "sigma": 5, "disorientation_deg": 36.87, "energy_J_m2": 0.948, "excess_volume_A": 0.36, "work_of_separation_J_m2": 2.34, "roomiest_hole_radius_A": 2.33, "roomiest_hole_radius_in_the_bulk_A": 2.04, "repeat_in_coincidence_cells": 1, "found_by": "A search of 14,203 trials on interatomic potentials, ranked by the learned PET-MAD, varied the grains' slide, the boundary's number of atoms and its repeat, at the crystal's composition. r²SCAN relaxed the lowest candidates, and this is the lowest of those that ended soundly, or the simplest that ties with it."}, "in_the_perfect_crystal": [{"form": "in place of Sc", "r²SCAN": {"site_without_the_guest": {"neighbours": "12 Al at a mean 2.89 Å", "Voronoi_volume_A3": 17.1}, "guest_off_that_site_A": 0.48, "guest_to_neighbours_A": {"Al": [2.56, 2.56, 2.56, 2.57, 2.83, 2.83, 2.85, 2.86, 3.16, 3.16, 3.16, 3.18]}, "guest_Voronoi_volume_A3": 15.9, "largest_move_of_the_host_A": 0.09, "guest_Bader_charge_e": -0.92}}], "at_the_boundary": [{"form": "off its site, 0.8 Å from the plane, with one Sc site left empty 1.7 Å away", "such_places_per_nm2": 1.89, "r²SCAN": {"site_without_the_guest": {"neighbours": "11 Al at a mean 2.95 Å and 6 Sc at a mean 4.00 Å", "Voronoi_volume_A3": 19.0}, "guest_off_that_site_A": 1.68, "guest_to_neighbours_A": {"Al": [2.47, 2.48, 2.49, 2.54, 2.54, 2.64, 2.64, 3.08], "Sc": [2.84]}, "guest_Voronoi_volume_A3": 16.1, "largest_move_of_the_host_A": 0.21, "segregation_energy_eV": -1.01}}, {"form": "in place of Sc, 1.3 Å from the plane", "such_places_per_nm2": 1.89, "r²SCAN": {"site_without_the_guest": {"neighbours": "12 Al at a mean 3.08 Å and 4 Sc at a mean 3.75 Å", "Voronoi_volume_A3": 20.9}, "guest_off_that_site_A": 0.91, "guest_to_neighbours_A": {"Al": [2.67, 2.67, 2.7, 2.71, 2.8, 2.8], "Sc": [2.77, 2.81]}, "guest_Voronoi_volume_A3": 18.8, "largest_move_of_the_host_A": 0.19, "segregation_energy_eV": -0.79}}, {"form": "in place of Sc, 1.6 Å from the plane", "such_places_per_nm2": 1.89, "r²SCAN": {"site_without_the_guest": {"neighbours": "10 Al at a mean 2.88 Å and 6 Sc at a mean 3.87 Å", "Voronoi_volume_A3": 18.3}, "guest_off_that_site_A": 0.79, "guest_to_neighbours_A": {"Al": [2.5, 2.51, 2.61, 2.63, 2.67], "Sc": [2.81, 3.38]}, "guest_Voronoi_volume_A3": 17.1, "largest_move_of_the_host_A": 0.19, "segregation_energy_eV": -0.63}}, {"form": "off its site, 0.6 Å from the plane, with one Sc site left empty 3.4 Å away", "such_places_per_nm2": 1.89, "r²SCAN": {"site_without_the_guest": {"neighbours": "11 Al at a mean 2.87 Å and 6 Sc at a mean 3.97 Å", "Voronoi_volume_A3": 17.4}, "guest_off_that_site_A": 3.39, "guest_to_neighbours_A": {"Al": [2.33, 2.42, 2.48, 2.48, 2.56, 2.56, 2.6, 2.6], "Sc": [2.66]}, "guest_Voronoi_volume_A3": 12.7, "largest_move_of_the_host_A": 0.35, "guest_Bader_charge_e": -3.22, "segregation_energy_eV": -0.62}}, {"form": "off its site, on the plane, with one Sc site (the roomiest) left empty 1.7 Å away", "such_places_per_nm2": 1.89, "r²SCAN": {"site_without_the_guest": {"neighbours": "12 Al at a mean 3.08 Å and 5 Sc at a mean 3.83 Å", "Voronoi_volume_A3": 20.9}, "guest_off_that_site_A": 1.69, "guest_to_neighbours_A": {"Al": [2.5, 2.53, 2.53, 2.64, 2.65, 2.76], "Sc": [3.13, 3.33, 3.33]}, "guest_Voronoi_volume_A3": 18.9, "largest_move_of_the_host_A": 0.36, "segregation_energy_eV": -0.43}}, {"form": "in place of Sc, 3.1 Å from the plane (the tightest site)", "such_places_per_nm2": 1.89, "r²SCAN": {"site_without_the_guest": {"neighbours": "12 Al at a mean 2.91 Å", "Voronoi_volume_A3": 17.4}, "guest_off_that_site_A": 0.75, "guest_to_neighbours_A": {"Al": [2.46, 2.48, 2.5, 2.51, 2.75, 2.81, 2.99, 3.03], "Sc": [3.32, 4.08]}, "guest_Voronoi_volume_A3": 16.2, "largest_move_of_the_host_A": 0.13, "segregation_energy_eV": -0.11}}], "lowest_form": {"segregation_energy_eV": {"r²SCAN": -1.01, "PBEsol": -0.91, "RPBE": -0.8}, "agreement": "The methods agree on the sign. In r²SCAN, PBEsol and RPBE the boundary binds the guest. They span 0.21 eV, or 21% of the largest."}, "cohesion": {"method": "The cell is parted at the weakest cut that was found for the clean boundary (others may be as weak) by 13 Å of vacuum, with a dipole correction, and relaxed. The change in the work of separation is the guest's energy on the faces less that in its lowest form at the boundary (Rice and Wang's measure), so a positive one strengthens it and a negative one embrittles it. This is ideal brittle parting, with no plasticity, and it matters only as far as the guest gathers there. r²SCAN relaxed 3 of the potential's forms on the faces.", "lab_check": "Too few measurements could be compared to pass or fail our changes to cohesion in conducting compounds. r²SCAN had the right sign for 0 of 2 guests that mechanical tests find to strengthen NiAl's boundaries, or for 2 of 2 with the guest left where the cut finds it. No other compound was checked.", "with_the_guest_in_its_lowest_form_on_or_just_under_either_face": {"form": "in place of Sc, 0.8 Å beneath the outermost plane of a face that ends in Al and Sc, though open to the vacuum", "r²SCAN": {"site_without_the_guest": {"neighbours": "8 Al at a mean 2.99 Å"}, "guest_off_that_site_A": 0.73, "guest_to_neighbours_A": {"Al": [2.53, 2.61, 2.61, 2.61, 2.75, 2.75, 2.86, 2.86]}, "largest_move_of_the_host_A": 0.17, "guest_Bader_charge_e": -1.08, "change_in_work_function_eV": 0.18, "segregation_energy_eV": -1.5}, "change_in_work_of_separation_eV_per_guest": {"r²SCAN": -0.49, "PBEsol": -0.59, "RPBE": -0.56}, "at_this_coverage": {"r²SCAN": {"J_m2": -0.07, "percent_of_the_clean_work": -3.2}}, "agreement": "The methods agree on the sign. In r²SCAN, PBEsol and RPBE it lowers the work of separation of the boundary. They span 0.10 eV, or 17% of the largest."}, "with_the_guest_left_where_that_cut_finds_it": {"form": "in place of Sc, 2.4 Å beneath the outermost plane of a face that ends in Al, though open to the vacuum", "r²SCAN": {"site_without_the_guest": {"neighbours": "8 Al at a mean 2.90 Å"}, "guest_off_that_site_A": 0.63, "guest_to_neighbours_A": {"Al": [2.52, 2.52, 2.52, 2.55, 2.78, 2.78, 2.81, 2.81]}, "largest_move_of_the_host_A": 0.18, "guest_Bader_charge_e": -1.29, "change_in_work_function_eV": 0.07, "segregation_energy_eV": -1.09}, "change_in_work_of_separation_eV_per_guest": {"r²SCAN": -0.08, "PBEsol": -0.14, "RPBE": -0.11}, "at_this_coverage": {"r²SCAN": {"J_m2": -0.01, "percent_of_the_clean_work": -0.5}}, "agreement": "The methods agree on the sign. In r²SCAN, PBEsol and RPBE it lowers the work of this parting, which isn't the easiest. They span 0.06 eV, or 43% of the largest."}}, "structure": {"about": "The lowest form at the boundary, relaxed in r²SCAN, in Å, from the guest outwards. The boundary is normal to z.", "cell": [[8.173, 0.0, 0.0], [4.087, 12.923, 0.0], [0.0, 0.0, 29.149]], "atoms": "Cu 0.00 0.00 0.00; Al 0.00 1.21 2.16; Al 2.05 -0.94 -1.05; Al -2.05 -0.94 -1.05; Al -1.93 1.62 0.31; Al 1.93 1.62 0.31; Al -1.98 -0.88 1.52; Al 1.98 -0.87 1.52; Sc 0.00 -2.84 0.07; Al 0.00 -1.49 -2.70; Al 0.00 -1.49 3.32; Sc 0.00 3.86 0.37; Al 2.00 0.45 -3.37; Al -2.00 0.45 -3.37; Al 2.01 3.00 -2.03; Al -2.02 3.01 -2.03; Sc 4.09 1.01 -1.44; Al -2.05 3.07 2.63; Al 2.06 3.07 2.63; Al -2.03 -3.49 -2.08; Al 2.03 -3.49 -2.08; Al 0.00 2.31 -3.94; Sc -2.06 0.47 4.07; Sc 2.06 0.47 4.07; Al 4.09 1.14 1.94; Sc -2.05 -3.43 2.79; Sc 2.05 -3.43 2.79; Sc -4.09 -2.82 0.06; Al -4.09 -1.57 -2.74; Al 0.00 2.40 4.71; Al 2.04 -4.88 0.29; Al -2.04 -4.88 0.29; Sc 0.00 -0.25 -5.34; Al -4.09 -1.47 3.25; Al 2.04 -2.17 -4.67; Al -2.04 -2.17 -4.67; Sc 4.08 3.77 0.34; Al 0.00 -5.48 -1.43; Sc 0.00 4.94 -2.85; Al 0.00 -5.36 2.08; Sc 0.00 -4.13 -4.06; Al 0.00 4.89 3.30; Al 0.00 -0.18 5.99; Al 2.05 5.61 -0.97; Al -2.05 5.61 -0.97; Al -2.05 -2.12 5.33; Al 2.05 -2.12 5.33; Al 4.09 2.33 -4.02; Al 0.00 -4.07 4.69; Al 2.05 5.62 1.67; Al -2.05 5.63 1.67; Al -2.04 1.68 -6.00; Al 2.04 1.68 -6.00; Al 4.09 2.40 4.65; Al 2.04 4.26 -4.71; Al -2.04 4.26 -4.71; Sc -4.09 -0.25 -5.34; Al -4.09 -5.49 -1.42; Sc 4.08 4.94 -2.86; Al -4.09 -5.37 2.07; Sc -4.09 -4.12 -4.05; Sc 2.05 4.31 5.34; Sc -2.05 4.31 5.34; Al -2.05 1.76 6.64; Al 2.05 1.76 6.64; Al 4.09 4.90 3.31; Al 0.00 -2.83 -6.63; Al 2.04 -6.05 -3.44; Al -2.04 -6.05 -3.44; Al -4.09 -0.17 5.99; Al -4.08 -4.08 4.69; Al -2.04 -6.02 4.07; Al 2.04 -6.02 4.07; Sc 0.00 3.63 -6.65; Al -2.05 -0.89 -7.28; Al 2.05 -0.89 -7.28; Al 0.00 -2.76 7.27; Al 2.04 -4.76 -6.01; Al -2.05 -4.76 -6.01; Al 0.00 1.04 -7.93; Al 0.00 3.69 7.29; Al 0.00 6.22 -5.38; Sc -2.04 -0.81 7.94; Sc 2.05 -0.81 7.94; Al -4.09 -2.84 -6.63; Sc -2.04 -4.71 6.62; Sc 2.05 -4.71 6.62; Sc 4.09 3.62 -6.63; Al 0.00 1.13 8.57; Al 0.00 6.26 5.97; Al -4.09 -2.76 7.27; Al 4.09 1.04 -7.94; Al 4.09 3.69 7.29; Al 4.09 6.22 -5.38; Al -2.05 2.97 -8.60; Al 2.05 2.97 -8.60; Sc 0.00 -1.53 -9.20; Al 2.04 5.56 -7.31; Al -2.05 5.56 -7.31; Al -2.04 -3.48 -8.59; Al 2.05 -3.48 -8.59; Al 4.09 1.12 8.58; Al 4.09 6.27 5.97; Sc 0.00 -5.42 -7.96; Al -2.04 5.63 7.93; Al 2.04 5.63 7.93; Sc -2.04 3.06 9.25; Sc 2.04 3.06 9.25; Al 0.00 -1.45 9.87; Al -2.04 -3.40 9.20; Al 2.04 -3.40 9.20; Al 0.00 -5.35 8.56; Al 2.04 0.38 -9.90; Al -2.04 0.38 -9.90; Sc -4.09 -1.53 -9.21; Sc -4.09 -5.42 -7.96; Al 0.00 4.90 -9.26; Al -2.04 0.49 10.57; Al 2.04 0.49 10.57; Sc 0.00 2.31 -10.53; Al -4.09 -1.45 9.87; Al -4.09 -5.35 8.56; Al 0.00 5.00 9.89; Al 4.09 4.90 -9.26; Al 0.00 -4.13 -10.49; Al 0.00 2.39 11.19; Sc 4.09 2.31 -10.54; Al -2.04 -2.14 -11.24; Al 2.04 -2.14 -11.24; Al 2.04 -6.06 -9.90; Al -2.04 -6.06 -9.90; Al 4.09 5.00 9.89; Al 0.00 -4.05 11.13; Al 0.00 -0.35 -11.89; Al -4.09 -4.13 -10.49; Sc 2.04 -2.11 11.74; Sc -2.04 -2.11 11.74; Al 4.09 2.39 11.19; Sc -2.04 -5.97 10.50; Sc 2.04 -5.97 10.50; Al -2.04 4.26 -11.32; Al 2.04 4.26 -11.32; Al -4.09 -4.05 11.13; Al -4.09 -0.35 -11.89; Al 0.00 -0.21 12.59; Al 2.04 4.42 11.84; Al -2.04 4.42 11.84; Al -2.04 1.61 -12.54; Al 2.04 1.61 -12.54; Al 0.00 -2.88 -12.88; Al -4.09 -0.21 12.59; Sc 0.00 6.21 -11.80; Sc -2.04 1.83 13.19; Sc 2.04 1.84 13.19; Al -2.04 -4.78 -12.51; Al 2.04 -4.78 -12.51; Al 0.00 3.62 -13.10; Al -4.09 -2.88 -12.88; Al 0.00 -2.80 13.62; Sc 4.09 6.21 -11.80; Al 0.00 6.34 12.48; Al 0.00 3.83 13.52; Al 2.04 -4.62 13.15; Al -2.04 -4.62 13.15; Al 0.00 1.06 -14.13; Al 4.09 3.62 -13.10; Sc -2.04 -1.08 -14.17; Sc 2.04 -1.08 -14.17; Al -4.09 -2.80 13.62; Al 4.09 6.34 12.48; Al 4.09 3.83 13.52; Al 4.09 1.06 -14.13; Al 0.00 -5.25 -14.29; Sc -2.04 5.63 -14.52; Sc 2.04 5.63 -14.52; Al -4.09 -5.25 -14.29"}, "run_times": ["relaxations with the learned potential PET-MAD, which propose the guest's sites, 3 runs (108 to 176 atoms): 104 to 427 s each on 16 vCPUs (AMD EPYC, Intel Xeon).", "r²SCAN relaxation, 15 runs (108 to 176 atoms): 72 to 1,668 s each on 8 vCPUs (AMD EPYC, Intel Xeon).", "r²SCAN single point, with a search for lower electronic states, in the DFT code, 2 runs (108 atoms): 221 to 531 s each on 8 vCPUs (AMD EPYC, Intel Xeon).", "PBEsol stresses of the perfect crystal, for its lattice, in the DFT code (4 atoms): 5 s on 16 vCPUs (AMD EPYC).", "PBEsol single point, with a search for lower electronic states, in the DFT code, 2 runs (108 atoms): 75 to 266 s each on 8 vCPUs (AMD EPYC, Intel Xeon).", "RPBE stresses of the perfect crystal, for its lattice, in the DFT code (4 atoms): 5 s on 16 vCPUs (AMD EPYC).", "RPBE single point, with a search for lower electronic states, in the DFT code, 2 runs (108 atoms): 100 to 259 s each on 8 vCPUs (AMD EPYC, Intel Xeon).", "r²SCAN single point, with a search for lower electronic states, in the DFT code, 3 runs (176 atoms): 792 to 1,965 s each on 16 vCPUs (Intel Xeon).", "r²SCAN single point, with a search for lower electronic states, in the DFT code, 6 runs (176 atoms): 46 to 72 s each on one H100.", "PBEsol single point, with a search for lower electronic states, in the DFT code, 4 runs (176 atoms): 23 to 33 s each on one H100.", "PBEsol single point, with a search for lower electronic states, in the DFT code (176 atoms): 294 s on 16 vCPUs (Intel Xeon).", "RPBE single point, with a search for lower electronic states, in the DFT code, 4 runs (176 atoms): 24 to 33 s each on one H100.", "RPBE single point, with a search for lower electronic states, in the DFT code (176 atoms): 262 s on 16 vCPUs (AMD EPYC).", "r²SCAN single point, with a search for lower electronic states, in the DFT code, in which at least one calculation stopped for want of memory: 57 s on 16 vCPUs (Intel Xeon).", "r²SCAN single point, with a search for lower electronic states, in the DFT code (176 atoms): 478 s on 32 vCPUs (AMD EPYC)."]}